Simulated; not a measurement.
{"formula": "Y11Sn10", "space_group": "I4/mmm", "property": "relaxed structure and formation energy", "method": {"name": "r²SCAN", "program": "dft", "known_error": "On alloys and other crystals with few anions or none in our tests, it missed measured formation enthalpies by 0.05 eV per atom and volumes by 1.5% on average. Its competing phases and elements may have used any of our builds. Put on one zero, their energies agreed within 0.13 meV per atom in nine of ten, but about one magnetic run in fifty ended in another state."}, "notes": ["A learned potential took the relaxation's first steps, and DFT finished it. No distortion of lower symmetry was looked for, except any that an order of spins or orbitals brings, so the crystal may be unstable against one.", "The values with spin–orbit coupling rest on a further run, with no atom moved. All the others leave it out.", "The hull is built from a list of measured and predicted phases of these elements, in the same method. Most of those were relaxed by a learned potential and then loosely by DFT, which in a few left the potential's cell as it was.", "In our tests the cohesive energies of 22 transition metals missed by 0.4 eV per atom on average, and a compound carries its elements' errors in proportion.", "The states at the Fermi level are averaged over about 0.1 eV.", "A label such as Y1 counts that element's sites, in the structure's order.", "The formation energy is relative to hcp Y (ferromagnetic in r²SCAN, unlike the real metal; the moments lower that metal by about 40 meV per Y atom) and grey Sn.", "Our list of phases has no other structure of this formula, so none was compared.", "r²SCAN puts grey tin, the reference for Sn, about 0.1 eV per atom too far below white tin, the metal (against the real difference in Mehl et al., arXiv:2010.07168). So a metal's formation energy can be about 0.1 eV too high for each Sn atom, as our fit to measured intermetallics also finds, with a wide scatter. That changes its energy above the hull only where elemental Sn is a competing phase."], "values": {"formation_energy_eV_per_atom": -0.864, "energy_above_hull_meV_per_atom": 5, "cohesive_energy_eV_per_atom": 4.58, "band_gap_eV": 0.0, "states_at_fermi_level_per_eV_per_atom": 0.59, "unenhanced_sommerfeld_coefficient_mJ_per_K2_per_mol_of_atoms": 1.4, "density_g_per_cm3": 6.21, "volume_Å3_per_atom": 27.59, "magnetic_order": "none", "formation_energy_with_spin_orbit_eV_per_atom": -0.866, "band_gap_with_spin_orbit_eV": 0.0, "states_at_fermi_level_with_spin_orbit_per_eV_per_atom": 0.59, "dimensions_of_bonding": 3, "is_polar": false, "nearest_neighbours_Å": {"Sn–Sn": 2.89, "Y–Sn": 2.92}, "neighbours": {"Y1": "9 Sn (4 at 3.40, 4 at 3.50 and 1 at 3.80 Å) and 8 Y (4 at 3.87 and 4 at 3.98 Å)", "Y2": "7 Sn at 2.92 to 3.61 Å", "Y3": "7 Sn at 3.07 to 3.46 Å and 6 Y at 3.70 to 3.93 Å", "Y4": "7 Sn at 3.08 to 3.28 Å and 4 Y (1 at 3.48, 1 at 3.70 and 2 at 3.81 Å)", "Sn1": "8 Y (4 at 3.07 and 4 at 3.23 Å) [triangular dodecahedron]", "Sn2": "9 Y (4 at 3.19, 4 at 3.49 and 1 at 3.80 Å)", "Sn3": "4 Sn (2 at 2.97 and 2 at 3.29 Å) and 7 Y (1 at 3.24, 4 at 3.28 and 2 at 3.50 Å)", "Sn4": "8 Y (2 at 2.92, 4 at 3.13 and 2 at 3.46 Å) and 1 Sn at 3.36 Å", "Sn5": "2 Sn at 2.89 and 3.29 Å and 8 Y at 3.08 to 3.61 Å"}, "lowest_mixture_of_other_formulas": [{"formula": "YSn", "space_group": "Cmcm", "share_of_atoms": 0.571, "formation_energy_eV_per_atom": -0.853, "structure_is_by_analogy": true}, {"formula": "Y5Sn4", "space_group": "Pnma", "share_of_atoms": 0.429, "formation_energy_eV_per_atom": -0.891, "structure_is_from": "the Materials Project"}], "energy_above_that_mixture_meV_per_atom": 5}, "structure": {"cell": {"a": 11.625, "c": 17.149}, "sites": [["Y", "4e", 0, 0, 0.3366], ["Y", "8h", 0.175, 0.175, 0], ["Y", "16n", 0, 0.2517, 0.1891], ["Y", "16n", 0, 0.3296, 0.3986], ["Sn", "4d", 0, 0.5, 0.25], ["Sn", "4e", 0, 0, 0.1148], ["Sn", "8h", 0.3721, 0.3721, 0], ["Sn", "8i", 0.3554, 0, 0], ["Sn", "16m", 0.2062, 0.2062, 0.3231]], "relaxed_in": "r²SCAN", "before_relaxation": {"source": "a calculated one from the Materials Project", "space_group": "I4/mmm", "cell": {"a": 11.623, "c": 17.149}, "sites": [["Y", "4e", 0, 0, 0.3368], ["Y", "8h", 0.175, 0.175, 0], ["Y", "16n", 0, 0.2517, 0.1891], ["Y", "16n", 0, 0.3295, 0.3986], ["Sn", "4d", 0, 0.5, 0.25], ["Sn", "4e", 0, 0, 0.1147], ["Sn", "8h", 0.3724, 0.3724, 0], ["Sn", "8i", 0.3553, 0, 0], ["Sn", "16m", 0.2062, 0.2062, 0.3231]]}}, "notes_on_the_results": {"notes": ["The relaxed crystal is itself among the listed phases, one from the Materials Project, and the Materials Project or the COD lists a sample in its space group.", "No lower state came from starting with parallel or opposed spins. The first, coarse run had moments, which died in the relaxation."]}, "run_times": {"relaxation_and_ground_state": ["The learned potential PET-MAD, first guess at the structure, which DFT may not use (42 atoms): 12 s on 4 vCPUs (Intel Xeon).", "r²SCAN single point (42 atoms, 2×2×2 k-mesh, spin-polarised): 73 s on 4 vCPUs (AMD EPYC).", "r²SCAN single point, 13 runs: from 11 s (42 atoms, 32 k-points, light settings) to 77 s (84 atoms, 16 k-points, spin-polarised, light settings) on 16 vCPUs (AMD EPYC), summing to 7.8 min.", "r²SCAN relaxation, 2 runs (42 atoms, 75 k-points, spin-polarised, 5 steps): 3.8 min each on 16 vCPUs (AMD EPYC).", "r²SCAN single point with band energies (42 atoms, 75 k-points, bands at 42 k-points): 54 s on 16 vCPUs (AMD EPYC).", "r²SCAN single point with density of states (42 atoms, 16 k-points, 128-point k-mesh for the density of states): 25 s on 16 vCPUs (AMD EPYC).", "r²SCAN+SOC single point with density of states (42 atoms, 16 k-points, 128-point k-mesh for the density of states): 88 s on 16 vCPUs (AMD EPYC).", "Together these used 5.0 vCPU-hours."]}}